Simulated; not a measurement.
{"property": "hyperfine couplings of a paramagnetic defect, as ESR and ENDOR would see them", "host": "orthorhombic Si₂N₂O", "formula": "Si2N2O", "defect": "B on a site of Si next to N on a site of O", "symbol": "B_Si–N_O", "charge": -1, "spin_S": "1/2", "method": "Every coupling is calculated by DFT, and not measured, in the plane-wave PAW program VASP 6.6.1 (a patched build), with the tensors as in Szász, Hornos, Marsman and Gali (Phys. Rev. B 88, 075202). Each is under its method's name: the screened hybrid HSE06; DD-PBE0, an unscreened hybrid with a share of 1/ε∞ = 0.311 of exact exchange (with ε∞ from r²SCAN in our DFT code); the meta-GGA r²SCAN; or the GGA PBEsol. With less exact exchange a trapped carrier tends to spread further. The cell has 160 sites, on r²SCAN's lattice from our DFT code, with the Γ point alone, a cutoff of 400 eV and the PAW files B, N, O and Si_GW. The starting structure and the spin came from an earlier search over sites, shapes and spins, in r²SCAN and HSE06 in our DFT code. HSE06 relaxed it at that spin, aiming at forces under 0.05 eV/Å. Each method was then made self-consistent at that one structure and spin, from HSE06's orbitals. The contact term includes VASP's perturbative term for the core's polarisation at B, N and O, which VASP finds with a GGA's potential in every method. It leaves out the frozen core's polarisation at Si. The calculation is scalar-relativistic, with no spin–orbit coupling, and so has no g shift and no orbital term. It has no vibrations either. Nuclear spins, moments and abundances are from EasySpin's table, after Stone (IAEA INDC(NDS)-0658 and 0650).", "lab_check": "For nuclei other than transition-metal guests' own, the method passed its check against 73 measured couplings of 45 centres: HSE06's median error in a coupling's size was 7%, with 65 within 30%. DD-PBE0's was 7%, r²SCAN's 10% and PBEsol's 19%. HSE06's median error in 16 measured quadrupole couplings' sizes was 8%, and 58 of 71 centres had the point group of their source's model. Signs weren't checked, and many of the measured values were read from abstracts or from others' tables. Another 8 measured centres have no finished calculation.", "known_error": "In tests in HSE06 on a few centres, the largest coupling of the atom with the most spin changed by up to 7% in a cell twice as large (5 centres, in SiC, AlN, Si₃N₄ and HfO₂), by up to 3% with a higher cutoff and finer grids (9 centres), and by under 1% when relaxed further (10). In the first two of those tests, weaker couplings changed by up to 11% and 6%. All of those were at the Γ point. For five more centres in smaller cells of InGaZnO₄, In₂O₃ and ZnO, three of them at a mean-value point, the higher cutoff and finer grids changed none by over 4%. In narrower gaps the spin reaches further, and the errors are larger: for Se⁺ in Si, in PBEsol, 512 sites on a mesh changed the nearest Si's coupling by about 20%, and a weaker one by over a factor of two. Each PAW file was tested on a few small radicals or free ions, against all-electron X2C in PySCF in the same functional, with the coupling's operator by our own code. Each isotope below has VASP's error in a for the worst test with s-like spin, and for the worst with pure p or d spin, whose a comes from polarisation alone, where there was such a test. Those errors are percentages of the all-electron HSE06 value, and a positive one lies on the side away from zero. With p or d spin, much of r²SCAN's and PBEsol's difference from HSE06 in a is this error in the core's treatment, so b and the atoms' spins compare the functionals more fairly. The field gradients weren't tested in that way. Quadrupole couplings of B, Zn, Ga, Ge and In may be somewhat off. Searching 61 defects again, with three times the random moves, found a lower state at 7 of their 183 stable charges (4%).", "definitions": "Couplings are for H = S·A·I, with the state's whole spin S, and include the sign of the isotope's magnetic moment. The isotropic part a is the contact term. The axial part b is half of the dipolar principal value of largest size, so an axial tensor has a + 2b along its axis and a − b across it. At g = 2, 28.0 MHz splits a line by 1 mT. Vzz is the electric field gradient's principal value of largest size, and η is |Vxx − Vyy|/|Vzz|. In the methods other than HSE06, b and Vzz are from the principal values whose axes lie nearest to HSE06's. An atom's spin is the net spin, in electrons, of all the space that is nearer to it than to any other atom, so a vacancy's is shared among its neighbours. The parts by angular momentum are those within its PAW sphere, which misses much of a diffuse orbital and can take in some of a neighbour's. Places are in Å from the defect's middle. They and the axes are in the Cartesian frame of the primitive cell below. A small v is a vacancy.", "structure_in_HSE06": {"in_words": "One B lies on a 4-fold site of Si, with 4 N at 1.51 to 1.60 Å. One N lies on a 2-fold site of O, with 1 B at 1.51 Å and 1 Si at 1.69 Å. Those two atoms are 1.51 Å apart.", "atoms_as_element_x_y_z_spin": ["B -0.73 -0.09 -0.18 -0.01", "N 0.73 0.09 0.18 0.83", "N -1.09 -1.48 0.52 0.06", "N -1.55 1.10 0.50 0.04", "N -1.04 -0.20 -1.75 0.00", "Si 2.37 -0.06 -0.20 0.01"]}, "spin_on_all_atoms_by_element": {"HSE06": {"B": -0.01, "N": 0.98, "O": 0.01, "Si": 0.02}, "DD-PBE0": {"B": -0.01, "N": 0.98, "O": 0.01, "Si": 0.02}, "r²SCAN": {"B": -0.01, "N": 0.98, "O": 0.01, "Si": 0.02}, "PBEsol": {"B": -0.01, "N": 0.96, "O": 0.02, "Si": 0.03}}, "isotopes": {"¹⁴N": {"I": "1", "γ/2π_MHz/T": 3.078, "Q_barn": 0.02044, "natural_abundance_percent": 99.632, "tests_on_radicals": {"with s-like spin": {"all_electron_a_in_HSE06_MHz": 127, "VASP's_error_percent": {"HSE06": 2, "r²SCAN": 13, "PBEsol": 5}}, "with pure p spin": {"all_electron_a_in_HSE06_MHz": 26.2, "VASP's_error_percent": {"HSE06": 6, "r²SCAN": 67, "PBEsol": 22}}, "VASP's_error_in_b_in_HSE06_percent": 3}}, "¹¹B": {"I": "3/2", "γ/2π_MHz/T": 13.663, "Q_barn": 0.04059, "natural_abundance_percent": 80.1, "tests_on_radicals": {"with s-like spin": {"all_electron_a_in_HSE06_MHz": 375, "VASP's_error_percent": {"HSE06": 1, "r²SCAN": 2, "PBEsol": 4}}, "with pure p spin": {"all_electron_a_in_HSE06_MHz": -22.0, "VASP's_error_percent": {"HSE06": 99, "r²SCAN": -81, "PBEsol": 5}}, "VASP's_error_in_b_in_HSE06_percent": 2}}, "²⁹Si": {"I": "1/2", "γ/2π_MHz/T": -8.465, "natural_abundance_percent": 4.6832, "tests_on_radicals": {"with s-like spin": {"all_electron_a_in_HSE06_MHz": -416, "VASP's_error_percent": {"HSE06": 1, "r²SCAN": -5, "PBEsol": 2}}, "with pure p spin": {"all_electron_a_in_HSE06_MHz": -145, "VASP's_error_percent": {"HSE06": 3, "r²SCAN": -15, "PBEsol": 8}}, "VASP's_error_in_b_in_HSE06_percent": -1}}, "¹⁷O": {"I": "5/2", "γ/2π_MHz/T": -5.774, "Q_barn": -0.0256, "natural_abundance_percent": 0.038, "tests_on_radicals": {"with s-like spin": {"all_electron_a_in_HSE06_MHz": -275, "VASP's_error_percent": {"HSE06": 3, "r²SCAN": 15, "PBEsol": 6}}, "with pure p spin": {"all_electron_a_in_HSE06_MHz": -58.8, "VASP's_error_percent": {"HSE06": 5, "r²SCAN": 69, "PBEsol": 19}}, "VASP's_error_in_b_in_HSE06_percent": 2}}}, "about_the_shells": "No symmetry was imposed on the runs. The approximate point group has those of the crystal's operations that keep the nearby atoms within 0.07 Å (0.2 Å in a flexible network, if its bonds match), and the main spins and their couplings within 15%, in HSE06 or on a mesh if one was run. Spins and tensors are averaged over it, since the supercell and its k-point often have less symmetry than the defect. Where they split like nuclei by more than that, the group found is too low. A shell is the nuclei of one element that lie about as far from the defect's middle and whose principal values match within about 5% of the largest, by symmetry or by chance. Its values are their mean, and its place, neighbours and axis are those of one of them. Only the defect's own atoms, those with the most spin and the most strongly coupled are given, and none that lies nearly as close to the defect's image in the next cell. The values are for one frozen structure, whose spin can be gathered on fewer atoms than ESR finds. A real centre that hops or tunnels between like distortions shows their average, and one on another of the host's sites may differ.", "approximate_point_group": "C1", "shells": [{"nucleus": "¹⁴N", "count": 1, "role": "the defect's own and the one with the most spin in HSE06", "place_Å": "0.73 0.09 0.18", "neighbours": "1 B at 1.51 Å and 1 Si at 1.69 Å", "spin_on_each_atom": {"HSE06": 0.834, "DD-PBE0": 0.848, "r²SCAN": 0.814, "PBEsol": 0.739}, "spin_in_its_sphere_in_HSE06": {"s": 0.021, "p": 0.53}, "isotropic_a_MHz": {"HSE06": 28.4, "DD-PBE0": 29.9, "r²SCAN": 52.1, "PBEsol": 20.3}, "core's_part_of_a_in_HSE06_MHz": -38.5, "axial_b_MHz": {"HSE06": 38.7, "DD-PBE0": 39.2, "r²SCAN": 38.3, "PBEsol": 34.1}, "principal_values_in_HSE06_MHz": [106, -11.0, -9.49], "axis_of_b_in_HSE06": "-0.02 1.00 -0.05", "quadrupole_coupling_eQVzz/h_MHz": {"HSE06": 5.3, "DD-PBE0": 5.39, "r²SCAN": 5.15, "PBEsol": 4.59}, "η_in_HSE06": 0.68}, {"nucleus": "¹¹B", "count": 1, "role": "the defect's own", "place_Å": "-0.73 -0.09 -0.18", "from_the_nearest_atom_with_the_most_spin_Å": 1.51, "neighbours": "4 N at 1.51 to 1.60 Å", "spin_on_each_atom": {"HSE06": -0.01, "DD-PBE0": -0.011, "r²SCAN": -0.014, "PBEsol": -0.006}, "spin_in_its_sphere_in_HSE06": {"s": -0.005, "p": -0.016}, "isotropic_a_MHz": {"HSE06": -23.1, "DD-PBE0": -24.2, "r²SCAN": -26.9, "PBEsol": -18.1}, "core's_part_of_a_in_HSE06_MHz": 2.52, "axial_b_MHz": {"HSE06": 3.02, "DD-PBE0": 3.06, "r²SCAN": 2.75, "PBEsol": 2.67}, "principal_values_in_HSE06_MHz": [-26.8, -25.4, -17.0], "axis_of_b_in_HSE06": "0.97 0.06 0.21", "quadrupole_coupling_eQVzz/h_MHz": {"HSE06": -0.57, "DD-PBE0": -0.56, "r²SCAN": -0.62, "PBEsol": -0.64}, "η_in_HSE06": 0.05}, {"nucleus": "²⁹Si", "count": 1, "place_Å": "2.37 -0.06 -0.20", "from_the_nearest_atom_with_the_most_spin_Å": 1.69, "neighbours": "4 N at 1.69 to 1.75 Å", "spin_on_each_atom": {"HSE06": 0.015, "DD-PBE0": 0.014, "r²SCAN": 0.011, "PBEsol": 0.017}, "spin_in_its_sphere_in_HSE06": {"s": -0.004, "p": -0.006, "d": 0.012}, "isotropic_a_MHz": {"HSE06": 37.8, "DD-PBE0": 39.6, "r²SCAN": 39.0, "PBEsol": 30.2}, "axial_b_MHz": {"HSE06": -1.7, "DD-PBE0": -1.69, "r²SCAN": -1.67, "PBEsol": -1.86}, "principal_values_in_HSE06_MHz": [40.1, 39.0, 34.4], "axis_of_b_in_HSE06": "0.64 0.73 -0.23"}, {"nucleus": "¹⁴N", "count": 1, "place_Å": "-1.09 -1.48 0.52", "from_the_nearest_atom_with_the_most_spin_Å": 2.43, "neighbours": "1 B at 1.60 Å and 2 Si at 1.70 to 1.71 Å", "spin_on_each_atom": {"HSE06": 0.059, "DD-PBE0": 0.055, "r²SCAN": 0.067, "PBEsol": 0.084}, "spin_in_its_sphere_in_HSE06": {"s": 0.006, "p": 0.041}, "isotropic_a_MHz": {"HSE06": 15.7, "DD-PBE0": 16.0, "r²SCAN": 16.7, "PBEsol": 14.0}, "core's_part_of_a_in_HSE06_MHz": -2.86, "axial_b_MHz": {"HSE06": 3.22, "DD-PBE0": 3.03, "r²SCAN": 3.68, "PBEsol": 4.3}, "principal_values_in_HSE06_MHz": [22.1, 12.6, 12.4], "axis_of_b_in_HSE06": "0.90 0.29 -0.33", "quadrupole_coupling_eQVzz/h_MHz": {"HSE06": -2.22, "DD-PBE0": -2.26, "r²SCAN": -2.05, "PBEsol": -1.88}, "η_in_HSE06": 0.23}, {"nucleus": "¹⁴N", "count": 1, "place_Å": "2.85 -1.56 0.55", "from_the_nearest_atom_with_the_most_spin_Å": 2.72, "neighbours": "3 Si at 1.71 to 1.74 Å", "spin_on_each_atom": {"HSE06": 0.035, "DD-PBE0": 0.033, "r²SCAN": 0.04, "PBEsol": 0.047}, "spin_in_its_sphere_in_HSE06": {"s": 0.003, "p": 0.024}, "isotropic_a_MHz": {"HSE06": 8.25, "DD-PBE0": 8.35, "r²SCAN": 9.15, "PBEsol": 7.79}, "core's_part_of_a_in_HSE06_MHz": -1.74, "axial_b_MHz": {"HSE06": 2.04, "DD-PBE0": 1.95, "r²SCAN": 2.32, "PBEsol": 2.51}, "principal_values_in_HSE06_MHz": [12.3, 6.25, 6.17], "axis_of_b_in_HSE06": "0.92 -0.24 0.30", "quadrupole_coupling_eQVzz/h_MHz": {"HSE06": -2.13, "DD-PBE0": -2.16, "r²SCAN": -2.0, "PBEsol": -1.9}, "η_in_HSE06": 0.07}, {"nucleus": "¹⁴N", "count": 1, "place_Å": "-1.55 1.10 0.50", "from_the_nearest_atom_with_the_most_spin_Å": 2.52, "neighbours": "1 B at 1.60 Å and 2 Si at 1.71 Å", "spin_on_each_atom": {"HSE06": 0.035, "DD-PBE0": 0.032, "r²SCAN": 0.043, "PBEsol": 0.059}, "spin_in_its_sphere_in_HSE06": {"s": 0.002, "p": 0.026}, "isotropic_a_MHz": {"HSE06": 5.55, "DD-PBE0": 5.84, "r²SCAN": 6.09, "PBEsol": 4.19}, "core's_part_of_a_in_HSE06_MHz": -1.9, "axial_b_MHz": {"HSE06": 2.13, "DD-PBE0": 1.98, "r²SCAN": 2.56, "PBEsol": 3.16}, "principal_values_in_HSE06_MHz": [9.81, 3.52, 3.33], "axis_of_b_in_HSE06": "1.00 -0.04 -0.09", "quadrupole_coupling_eQVzz/h_MHz": {"HSE06": -2.35, "DD-PBE0": -2.39, "r²SCAN": -2.18, "PBEsol": -2.0}, "η_in_HSE06": 0.3}, {"nucleus": "²⁹Si", "count": 1, "place_Å": "-1.96 -2.75 -0.20", "from_the_nearest_atom_with_the_most_spin_Å": 3.93, "neighbours": "1 O at 1.63 Å and 3 N at 1.70 to 1.75 Å", "spin_on_each_atom": {"HSE06": 0.005, "DD-PBE0": 0.005, "r²SCAN": 0.005, "PBEsol": 0.006}, "spin_in_its_sphere_in_HSE06": {"s": 0.001, "p": 0.002, "d": 0.001}, "isotropic_a_MHz": {"HSE06": -7.58, "DD-PBE0": -7.23, "r²SCAN": -7.72, "PBEsol": -8.48}, "axial_b_MHz": {"HSE06": -0.9, "DD-PBE0": -0.87, "r²SCAN": -0.97, "PBEsol": -1.03}, "principal_values_in_HSE06_MHz": [-9.38, -6.79, -6.55], "axis_of_b_in_HSE06": "0.12 0.73 0.67"}, {"nucleus": "¹⁷O", "count": 1, "place_Å": "-3.55 -2.50 0.03", "from_the_nearest_atom_with_the_most_spin_Å": 5.01, "neighbours": "2 Si at 1.61 to 1.63 Å", "spin_on_each_atom": {"HSE06": 0.002, "DD-PBE0": 0.002, "r²SCAN": 0.003, "PBEsol": 0.004}, "spin_in_its_sphere_in_HSE06": {"p": 0.002}, "isotropic_a_MHz": {"HSE06": -2.97, "DD-PBE0": -2.74, "r²SCAN": -3.77, "PBEsol": -4.39}, "core's_part_of_a_in_HSE06_MHz": 0.21, "axial_b_MHz": {"HSE06": -0.4, "DD-PBE0": -0.37, "r²SCAN": -0.5, "PBEsol": -0.66}, "principal_values_in_HSE06_MHz": [-3.78, -2.6, -2.54], "axis_of_b_in_HSE06": "0.80 0.44 0.41", "quadrupole_coupling_eQVzz/h_MHz": {"HSE06": -5.36, "DD-PBE0": -5.39, "r²SCAN": -5.11, "PBEsol": -5.05}, "η_in_HSE06": 0.11}], "agreement_between_methods": {"about": "Each is against HSE06. The overlap is 1 − Σ|s − s′|/Σ(|s| + |s′|) over all atoms, and is 1 where their spins are the same. The counts and the mean are over the shells above that have a principal value of 5 MHz or more in HSE06, and the mean is of the changes' sizes, in the principal value whose axis lies nearest to that of HSE06's largest.", "DD-PBE0": {"overlap_of_the_atoms'_spins": 0.99, "shells_with_the_same_sign_of_a": "7 of 7", "same_strongest_shell": true, "mean_change_in_the_largest_principal_value_percent": 2}, "r²SCAN": {"overlap_of_the_atoms'_spins": 0.97, "shells_with_the_same_sign_of_a": "7 of 7", "same_strongest_shell": true, "mean_change_in_the_largest_principal_value_percent": 11}, "PBEsol": {"overlap_of_the_atoms'_spins": 0.91, "shells_with_the_same_sign_of_a": "7 of 7", "same_strongest_shell": true, "mean_change_in_the_largest_principal_value_percent": 11}}, "host_crystal": {"space_group": "Cmc2_1", "primitive_cell_Å": ["0.0000 0.0000 4.8559", "4.4423 2.7505 0.0000", "-4.4423 2.7505 0.0000"], "supercell_matrix": [[-2, 2, 1], [-2, -2, -1], [0, -2, 1]], "nearest_image_Å": 13.5}, "run_times": ["a rough start in PBEsol or PBEsol+U, an HSE06 relaxation, and the couplings in HSE06 and then in the three other methods, in VASP (160 atoms): 4,104 s on 16 vCPUs (AMD EPYC)."]}